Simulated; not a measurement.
{"property": "migration barrier of a dopant or an impurity", "host": "Cu2O", "host_structure": "cuprite", "guest": "Al", "defect": "interstitial Al", "charge": 3, "unpaired_electrons": 0, "choice_of_charge": "A rough first look in r²SCAN tried the charges +3 and +1. This one was taken as the lowest of those over part of the gap. It needn't be the stable one at a given Fermi level.", "definition": "The highest point of the lowest path that was found on which the guest can travel without end in at least one direction, counted from the defect's lowest form (a form is a relaxed local minimum), at a fixed charge and spin. As for diffusion in equilibrium, the path needn't pass through that form, though a guest that starts there has to get out of it first. The guest may take a host atom's site while that atom stays beside it (within 3.3 Å for the lowest form, unless the path has a lower one, and about 4.7 Å on the way, or 0.3 Å more in the larger cell). It leaves out the energy to form the defect, and any trapping at others.", "method": "Plane-wave PAW DFT in our DFT code, on the host's r²SCAN lattice, with the supercell fixed and all atoms free. Forms were relaxed from many starts and joined by climbing-image elastic bands, in r²SCAN at 420 eV, in 96 sites with one mean-value k-point. The search then went on from its low forms and hops in 192 sites with one mean-value k-point. In all it took 161 relaxations and 145 bands in r²SCAN. r²SCAN's barrier is from single points on the deciding structures, at 520 eV with 2×2×2 k-points. HSE06's adds to each of those the change from r²SCAN to HSE06 in the 96-site cell, where both relaxed the forms and the bands. HSE06 had no search of its own. The barrier has no spin polarisation. Single points at 420 eV, with the searches' k-points, then tested the lowest form and the highest saddle against r²SCAN's triplet and, if that lay under 2.5 eV above, against a start with opposite spins. Warnings about magnetism can come from those. A charged cell has a uniform background, and no correction, which would nearly cancel in a barrier. There is no zero-point, thermal, spin–orbit or added dispersion term.", "known_errors": "Against measured barriers of interstitials, r²SCAN missed 13 in covalent semiconductors, mostly silicon, by 0.11 eV on average (at worst 0.75 too low); 5 of H, Li and He in TiO₂, SnO₂ and In₂O₃ by 0.42 eV on average (at worst 1.15 too low); and 10 loosely measured ones, most in nitrides, by 0.43 eV on average (at worst 1.15 too low). HSE06 did about as well. None was of a halogen or in HfO₂, ZrO₂ or Al₂O₃, and a measured barrier can include trapping or be along a harder direction. The search can miss a lower form or path. A second one, with other random starts and twice the effort, moved 3 of 97 barriers by over 0.1 eV. VASP, on the same structures, came within 0.02 eV of 18 r²SCAN barriers of closed-shell defects in hosts with a gap, on average, and 0.11 at worst.", "doubts": ["Some of these results are doubtful; see the notes after them."], "migration_barrier_eV": {"r2SCAN": 0.96, "HSE06": null}, "r2SCAN_barrier_is_for_travel": "in all three dimensions", "why_null": {"HSE06": "The lowest form slid away in the smaller cell, where HSE06's change is taken."}, "directions": {"about": "These are r²SCAN's as relaxed, and those by extent count from form A. Directions and planes are in the conventional cell, and stand for their equivalents, which together may span more dimensions than one path does. All but the lowest had a lighter search, and so are upper bounds.", "r2SCAN_barriers_by_extent_of_travel_eV": {"in all three dimensions": 0.99}}, "path": {"about": "Structures and energies here are r²SCAN's as relaxed, before the final single points, and energies count from form A. A letter stands for all of a form's copies by symmetry, and a hop may be taken either way. Up to five of the lowest forms are listed, with those on the path. Other atoms than those named may lie well off their sites.", "forms": {"A": {"r2SCAN_energy_eV": 0.0, "is": "Al between the sites, with a displaced Cu atom 4.6 Å from it. Nearest to the guest are 4 O at 1.74 to 1.83 Å."}, "B": {"r2SCAN_energy_eV": 0.22, "is": "Al between the sites, with a displaced Cu atom 4.3 Å from it. Nearest to the guest are 4 O at 1.77 to 1.83 Å."}, "C": {"r2SCAN_energy_eV": 0.26, "is": "Al between the sites, with a displaced Cu atom 2.9 Å from it. Nearest to the guest are 4 O at 1.74 to 1.80 Å."}, "D": {"r2SCAN_energy_eV": 0.39, "is": "Al 0.9 Å from a site of Cu, with a displaced Cu atom 3.1 Å from it. Nearest to the guest are 4 O at 1.77 to 1.79 Å."}, "E": {"r2SCAN_energy_eV": 0.42, "is": "Al between the sites, with a displaced Cu atom 2.9 Å from it. Nearest to the guest are 4 O at 1.76 to 1.79 Å."}, "F": {"r2SCAN_energy_eV": 0.43, "is": "Al between the sites, with a displaced Cu atom 3.7 Å from it. Nearest to the guest are 4 O at 1.77 to 1.82 Å."}, "G": {"r2SCAN_energy_eV": 0.47, "is": "Al between the sites, with a displaced Cu atom 3.4 Å from it. Nearest to the guest are 4 O at 1.77 to 1.84 Å."}, "H": {"r2SCAN_energy_eV": 0.48, "is": "Al 0.9 Å from a site of Cu, with a displaced Cu atom 3.1 Å from it. Nearest to the guest are 4 O at 1.76 to 1.80 Å."}, "I": {"r2SCAN_energy_eV": 0.52, "is": "Al between the sites, with a displaced Cu atom 4.3 Å from it. Nearest to the guest are 4 O at 1.75 to 1.84 Å."}, "J": {"r2SCAN_energy_eV": 0.64, "is": "Al between the sites, with a displaced Cu atom 3.1 Å from it. Nearest to the guest are 4 O at 1.76 to 1.80 Å."}, "K": {"r2SCAN_energy_eV": 0.66, "is": "Al between the sites, with a displaced Cu atom 4.4 Å from it. Nearest to the guest are 4 O at 1.78 to 1.83 Å."}, "L": {"r2SCAN_energy_eV": 0.69, "is": "Al between the sites, with a displaced Cu atom 4.4 Å from it. Nearest to the guest are 4 O at 1.77 to 1.84 Å."}, "M": {"r2SCAN_energy_eV": 0.71, "is": "Al between the sites, with a displaced Cu atom 2.9 Å from it. Nearest to the guest are 4 O at 1.80 Å."}, "N": {"r2SCAN_energy_eV": 0.76, "is": "Al between the sites, with a displaced Cu atom 4.3 Å from it. Nearest to the guest are 4 O at 1.77 to 1.84 Å."}}, "hops": [{"hop": 1, "between": ["E", "C"], "largest_moves": "Cu by 1.2 Å", "r2SCAN_energies_along_it_eV": [0.42, 0.47, 0.38, 0.31, 0.29]}, {"hop": 2, "between": ["M", "E"], "largest_moves": "Cu by 2.0 Å and Cu by 1.0 Å", "r2SCAN_energies_along_it_eV": [0.71, 0.77, 0.76, 0.72, 0.58, 0.48, 0.42]}, {"hop": 3, "between": ["M", "K"], "largest_moves": "Cu by 1.9 Å and Cu by 1.9 Å", "r2SCAN_energies_along_it_eV": [0.71, 0.74, 0.83, 0.92, 0.98, 0.8, 0.66]}, {"hop": 4, "between": ["K", "L"], "largest_moves": "Cu by 1.0 Å", "r2SCAN_energies_along_it_eV": [0.66, 0.68, 0.71, 0.7, 0.69]}, {"hop": 5, "between": ["I", "L"], "largest_moves": "Cu by 0.8 Å, Cu by 0.7 Å and Cu by 0.6 Å", "r2SCAN_energies_along_it_eV": [0.52, 0.57, 0.67, 0.71, 0.69]}, {"hop": 6, "between": ["N", "I"], "largest_moves": "Cu by 1.9 Å, Cu by 1.7 Å and Cu by 1.1 Å", "r2SCAN_energies_along_it_eV": [0.76, 0.82, 0.87, 0.92, 0.99, 0.9, 0.69, 0.61, 0.6, 0.52], "is_the_highest": true}, {"hop": 7, "between": ["F", "N"], "largest_moves": "Cu by 1.7 Å", "r2SCAN_energies_along_it_eV": [0.43, 0.5, 0.72, 0.97, 0.91, 0.87, 0.81, 0.76]}, {"hop": 8, "between": ["G", "F"], "largest_moves": "Cu by 1.4 Å, Cu by 1.2 Å and Cu by 1.2 Å", "r2SCAN_energies_along_it_eV": [0.47, 0.52, 0.61, 0.55, 0.5, 0.45, 0.43]}, {"hop": 9, "between": ["B", "G"], "largest_moves": "Cu by 1.8 Å and Cu by 1.2 Å", "r2SCAN_energies_along_it_eV": [0.22, 0.25, 0.31, 0.4, 0.46, 0.45, 0.45]}, {"hop": 10, "between": ["A", "B"], "largest_moves": "Cu by 1.1 Å and Cu by 0.9 Å", "r2SCAN_energies_along_it_eV": [0.0, 0.05, 0.15, 0.18, 0.23, 0.22]}, {"hop": 11, "between": ["A", "A"], "largest_moves": "Cu by 1.6 Å and Al by 1.5 Å", "r2SCAN_energies_along_it_eV": [0.0, 0.04, 0.15, 0.4, 0.5, 0.57, 0.48, 0.26, 0.03, 0.0]}, {"hop": 12, "between": ["C", "C"], "largest_moves": "Cu by 1.3 Å, Cu by 1.3 Å, O by 1.2 Å, O by 1.2 Å and Al by 0.4 Å", "r2SCAN_energies_along_it_eV": [0.26, 0.44, 0.44, 0.6, 0.67, 0.58, 0.48, 0.29]}], "a_sequence_of_hops_that_repeats": [1, 2, 3, 4, 5, 6, 7, 8, 9, 10, 11, 10, 9, 8, 7, 6, 5, 4, 3, 3, 4, 5, 6, 7, 8, 9, 10, 11, 10, 9, 8, 7, 6, 5, 4, 3, 2, 1, 12], "at_the_highest_saddle": "Nearest to the guest are 4 O at 1.78 to 1.82 Å."}, "r2SCAN_as_relaxed_by_sites_in_the_supercell_eV": {"96": 0.68, "192": 0.99, "96, for the larger cell's form and saddle": 0.6}, "structures": {"about": "The cells are the host's r²SCAN ones. The atoms are those within 4.5 Å of the guest, in Å from it, as r²SCAN relaxed them. The saddle needn't lie beside the lowest form.", "space_group": "Pn-3m (224)", "conventional_cell_ang": [[4.246, 0.0, 0.0], [0.0, 4.246, 0.0], [0.0, 0.0, 4.246]], "supercell_ang": [[8.491, 8.491, 8.491], [-8.491, 8.491, -8.491], [-8.491, 8.491, 8.491]], "lowest_form": ["Al 0.00 0.00 0.00", "O -1.54 -0.21 0.80", "O 1.40 0.18 1.08", "O -0.05 -1.55 -0.89", "O -0.18 1.66 -0.74", "Cu 0.91 1.27 -2.23", "Cu -1.37 -1.05 -2.20", "Cu 0.76 1.33 2.48", "Cu 2.75 1.18 0.21", "Cu -1.17 -2.86 0.04", "Cu -2.63 1.38 0.87", "Cu 0.67 3.08 0.19", "Cu -3.03 -1.00 -0.06", "Cu -1.91 -0.38 2.76", "Cu 2.52 -0.84 2.19", "Cu 0.87 -2.76 -1.93", "Cu -1.35 2.85 -1.64", "Cu 2.91 -0.81 -2.10", "Cu 0.56 -2.85 2.36", "O -0.54 -1.69 3.29", "O 1.94 0.20 -3.31", "O -2.56 0.19 -2.95", "Cu 2.77 -2.93 0.25", "Cu -3.60 1.22 -1.79", "O -0.40 2.34 3.54", "O 3.79 -1.83 -0.84", "Cu 0.72 -0.85 -4.21", "Cu -1.54 3.29 2.42", "Cu -1.45 1.22 -4.02", "O 1.69 -3.93 1.36"], "highest_saddle": ["Al 0.00 0.00 0.00", "O 0.21 1.57 -0.81", "O -0.15 -1.42 -1.05", "O 1.51 -0.02 0.94", "O -1.64 0.13 0.77", "Cu -1.31 -1.03 2.23", "Cu 1.04 1.29 2.26", "Cu -1.29 -0.80 -2.45", "Cu -1.44 2.52 -0.76", "Cu -1.16 -2.80 -0.19", "Cu 2.90 1.00 0.11", "Cu -3.06 -0.75 -0.15", "Cu 0.99 3.07 0.06", "Cu 0.35 1.64 -2.76", "Cu 0.84 -2.61 -2.12", "Cu 2.69 -0.98 2.00", "Cu -2.88 1.21 1.72", "Cu 0.73 -3.03 2.17", "Cu 2.93 -0.72 -2.34", "O 1.92 0.47 -3.34", "O -0.19 2.42 3.08", "O -0.34 -2.11 3.37", "Cu 2.90 -2.90 -0.16", "Cu -1.25 3.42 1.94", "O -2.35 0.33 -3.48", "Cu -3.27 1.49 -2.36", "Cu 0.77 -0.90 4.22", "O 1.79 -3.90 0.93", "Cu -1.25 1.29 4.09", "Cu 0.86 -0.67 -4.37"]}, "notes_on_the_results": {"doubts": ["r²SCAN's barrier changed by +0.39 eV from the smaller supercell to the larger, so it may not be converged in the cell's size.", "The lowest form's or the saddle's largest moves, in the smaller cell and then in HSE06, add up to over 0.8 Å, so HSE06's value is less sure."]}, "warnings_in_any_run_including_those_set_aside": {"cutoff_below_recommended": "The cutoff of 420 eV is below the recommended 500 eV.", "neb_end_point": "The first end point has a residual force of 0.184 eV/Å, so the barrier from this end point is underestimated.", "barrier_in_doubt": "The path is highest at an end point, so it has no barrier, to the accuracy of force_tolerance.", "lost_moment": "An atom or the cell lost its initial magnetic moment.", "changed_order": "The magnetic order differs from the initial order or from that of an earlier SCF run."}, "run_times": ["a first look at one charge, with several r²SCAN relaxations side by side, in our DFT code (97 atoms): 359 s on 16 vCPUs (AMD EPYC).", "a stretch of the search, which is many r²SCAN relaxations and elastic bands, in our DFT code, 14 runs (97 to 193 atoms): 5,417 to 8,401 s each on 16 vCPUs (AMD EPYC).", "r²SCAN single point, in our DFT code, 2 runs (97 atoms): 35 to 36 s each on 16 vCPUs (AMD EPYC).", "r²SCAN single point, at the higher cutoff and on the finer mesh, in our DFT code, 4 runs (193 atoms): 331 to 391 s each on 16 vCPUs (AMD EPYC).", "relaxations in r²SCAN and then in HSE06, in our DFT code (97 atoms): 331 s on 16 vCPUs (AMD EPYC).", "elastic bands in r²SCAN and then in HSE06, with their ends' relaxations, in our DFT code, 3 runs (97 atoms): 1,137 to 2,682 s each on 16 vCPUs (AMD EPYC).", "HSE06 single point, in our DFT code (97 atoms): 149 s on 16 vCPUs (AMD EPYC).", "r²SCAN single points that test a closed shell against spin-polarised states, in our DFT code (193 atoms): 694 s on 16 vCPUs (AMD EPYC).", "r²SCAN and HSE06 single points that test a closed shell against spin-polarised states, in our DFT code, 2 runs (97 atoms): 793 to 866 s each on 16 vCPUs (AMD EPYC)."]}